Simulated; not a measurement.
{"formula": "Ag2InGaO4", "space_group": "P-3m1", "property": "point defect", "of": {"defect": "Si on Ga's site"}, "method": {"name": "HSE06 supercell at one k-point, with the atoms held where r²SCAN left them after a search in PBEsol, and corrected for its size", "program": "VASP 6.6.1, with our DFT code for the band gap and the permittivities, and pydefect 0.10.1 for the correction", "known_error": "Twenty donors' levels were 0.13 eV from measured ones on average, but the eight deeper than 0.1 eV were 0.3 off and the worst 1.2."}, "notes": ["Charges from +1 to −1 were calculated, in a supercell of 96 atoms whose images lie 10.8 Å apart. There, at one mean-value k-point, away from Γ, VASP relaxed nine defect structures with PBEsol, and then, with r²SCAN, the best at each charge that the defect held. A relaxation stops, often at its first step in the second functional, once it is predicted to gain under 4 meV more in the first or 8 meV in the second, and that gain is counted. One that runs out of steps may have up to 50 meV left. The size correction (after Kumagai and Oba) uses a static permittivity of 7.8 to 11.2 by axis.", "Only the nearest neighbours are listed, so longer bonds may be left out.", "A shallow level's depth isn't the hybrid's own, since the model takes its mass and permittivity from the study in r²SCAN.", "The remaining notes are on the crystal's structure and ground state.", "r²SCAN puts Cu's and Ag's filled d levels too high, so such a compound's gap is typically 0.8 to 1.5 eV too narrow, and can close."], "caution": "Some of these results are doubtful; see the notes after them.", "structure": {"cell": {"a": 3.129, "c": 12.581}, "sites": [["Ag", "2d", "1/3", "2/3", 0.2575], ["In", "1a", 0, 0, 0], ["Ga", "1b", 0, 0, 0.5], ["O", "2d", "1/3", "2/3", 0.0915], ["O", "2d", "1/3", "2/3", 0.4242]], "relaxed_in": "r²SCAN", "starting_structure": "a calculated one from the Open Quantum Materials Database"}, "values": {"host_band_gap_eV": 1.75, "stable_charges": [1, 0], "transition_levels": [{"charges": "+1/0", "above_valence_band_eV": 1.7, "below_conduction_band_eV": 0.05, "kind": "shallow donor"}]}, "ground_state": {"method": "r²SCAN", "program": "our DFT code", "energy_above_hull_meV_per_atom": 49, "magnetic_order": "none"}, "notes_on_the_results": {"notes": ["VASP then ran HSE06 on two of the defect's structures and on the perfect cell, with the atoms held. Those are the states that were stable in r²SCAN or might become so, and the hybrid hasn't tested any other charge. The valence-band top is the perfect cell's highest level, moved by r²SCAN's step from its k-point to the true top, and the gap of 1.8 eV is HSE06's by our DFT code.", "As the Fermi level rises through the gap, the defect's charge goes from +1 to 0. (+1/0) is shallow: no deeper state of its electron was found, and a hydrogen-like model with a calculated band mass of 0.33 free-electron masses binds it by roughly 0.046 eV. No negative state was found to be stable in the gap.", "Counting from the valence-band top, the study from r²SCAN's energies, in the same gap, has (+1/0) shallow, about 0.046 eV from the conduction-band bottom by a hydrogen-like model.", "At a charge of +1, it has 6 O at 1.86 Å, where Ga had 6 O at 2.04 Å.", "In HSE06 some of the charge is in a band at a charge of 0, so that state is left out.", "At a charge of −1 the extra electrons spread widely from each of the search's usual starting structures that settled in PBEsol, whose conduction band lies too low. So three distorted starting structures were relaxed again at a k-point where that band lies 0.97 eV higher. None gave a settled structure with those electrons localised in the gap. A DX centre isn't ruled out.", "These further numbers aren't settled. A state at a charge of 0 isn't counted, since some of the charge is in a band. If it is counted, then by HSE06's own states, at +1 and 0, (+1/0) lies 0.22 eV inside the conduction band. The energy of so spread an electron depends on the cell. At its one k-point, the perfect crystal's lowest empty level lies 0.56 eV above the conduction-band bottom, and the electron gains up to 0.10 eV by exchange with itself."]}, "run_times": {"this_property": ["Our DFT code, r²SCAN single point (8 atoms, 144 k-points): 5 s on 4 vCPUs (Intel Xeon 6975P-C).", "Our DFT code, HSE06 single point with band energies (8 atoms, 225 k-points, bands at 2 k-points): 49 s on 16 vCPUs (AMD EPYC).", "Our DFT code, r²SCAN single point with band energies (8 atoms, 225 k-points, bands at 4 k-points): 5 s on 4 vCPUs (Intel Xeon).", "Our DFT code, r²SCAN DFPT Γ-point phonons, permittivity and Born charges with their ground state (8 atoms, 225 k-points, further k-points of its own for the field's response): 2.6 min on 4 vCPUs (Intel Xeon Platinum 8488C).", "pydefect, finite-size charge corrections, 9 runs: 2 to 3 s each on 4 vCPUs, summing to 21 s.", "Its runs, timed or not, include those on the perfect crystal, and the semilocal search for the defect's structures."]}}